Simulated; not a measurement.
{"material": "amorphous Si₆₉Al₁₃Zr₁₂B₆ oxynitride with 39% N", "family": "silicate glasses and oxynitrides", "design": {"base": "Si", "second": "Zr", "second_percent": 12, "third": "Al", "third_percent": 13, "fourth": "B", "fourth_percent": 6, "nitrogen": 39}, "nominal_atomic_percent": {"Al": 5.01, "B": 2.31, "N": 23.97, "O": 37.49, "Si": 26.6, "Zr": 4.63}, "method": "One cell of this glass, which learned potentials quenched from the melt and DFT then relaxed. One cell's values scatter about the glass's. Springs kept the hot anions from pairing. So fast a quench leaves more disorder than a real glass has, and the composition may really crystallise or unmix. VASP then calculated the cells in r²SCAN+rVV10 at one k-point, without spin. A cell counts as relaxed if no force is over 0.15 eV/Å. A learned potential proposes how the ions follow a strain or a field, and directions in which it slides are pinned. That can leave one cell's modulus a fifth too high. The moduli are Voigt's averages, an upper bound. Neighbours are counted within 1.32 times the cation's usual distance to its three nearest anions, and their means are over the cations. The mean bond length averages each kind of bond's median. The formation energy is from the elements' crystals and molecules, whose runs had their own cutoff and k-meshes, with no correction. The electrons' responses are plain r²SCAN's. The spectrum is of independent electrons on a finer mesh, with the empty bands raised by HSE06's shift. Tauc's line is fitted where α is 30,000 to 200,000 per cm, and no gap is given where it ends well below the cells' lowest transitions. The index is at 633 nm, from ε∞ in a finite field, with that spectrum's dispersion.", "check_against_measurements": {"summary": "Against measurements on dense films and bulk glasses of oxides and oxynitrides, this method's mean error, and its root-mean-square error in a change, were: density 1% low and 5% (45 cases); Young's modulus 18% low and 21% (29 cases); index 1% high and 3% (34 cases); dielectric constant κ 3% low and 37% (76 cases); Tauc gap 13% low and 23% (31 cases, and 1 with no value). Over amorphous materials of all sorts, they were 1% high and 2% for 50 bond lengths, and 1% high and 13% for 53 coordination numbers. No formation energy or thermal conductivity was compared.", "properties": {"density": {"bar": "met", "least_change_taken_as_resolved": "12%"}, "Young's modulus": {"bar": "missed, with an error in a change of 21% (23% among films), against a bar of 11% and 64% for predicting no change", "least_change_taken_as_resolved": "26%"}, "refractive index": {"bar": "missed, with an error in a change of 4.1% among films, against a bar of 3.5% and 19% for predicting no change", "least_change_taken_as_resolved": "7%"}, "dielectric constant κ": {"bar": "missed, with an error in a change of 37% (45% among films), against a bar of 15% and 90% for predicting no change", "least_change_taken_as_resolved": "45%"}, "Tauc gap": {"bar": "missed, with an error in a change of 23%, against a bar of 9% and 39% for predicting no change", "least_change_taken_as_resolved": "26%"}, "mean bond length": {"bar": "missed, with an error in a change of 2.7% among films, against a bar of 2% and 22% for predicting no change", "least_change_taken_as_resolved": "4%"}, "mean coordination number": {"bar": "missed, with an error in a change of 13% (15% among films), against a bar of 10% and 69% for predicting no change", "least_change_taken_as_resolved": "17%"}}}, "atoms_in_the_cell": {"Al": 5, "B": 3, "N": 24, "O": 38, "Si": 27, "Zr": 4}, "density_g_per_cm3": 3.051, "youngs_modulus_gpa": 133.688, "mean_coordination": 4.128, "mean_bond_length_angstrom": 1.738, "formation_energy_ev_per_atom": -2.219, "bulk_modulus_gpa": 94.111, "shear_modulus_gpa": 52.915, "failures": [], "structure_from_the_learned_potential": {"cubic_cell_side_angstrom": 10.676, "positions_angstrom": {"Al": [[3.62, 2.304, 4.189], [9.492, 8.193, 4.49], [4.363, 10.486, 3.387], [8.561, 0.885, 3.092], [4.332, 4.882, 8.069]], "B": [[1.628, 1.039, 10.227], [9.62, 2.578, 1.416], [7.795, 3.779, 5.569]], "N": [[4.641, 5.571, 3.74], [9.893, 2.035, 2.743], [7.21, 2.476, 5.799], [8.28, 6.48, 7.628], [4.291, 1.655, 2.349], [1.038, 7.87, 9.257], [9.921, 6.655, 5.51], [2.0, 8.982, 1.07], [9.279, 1.079, 7.34], [2.629, 10.068, 3.814], [0.435, 0.56, 5.287], [0.427, 8.765, 3.727], [3.051, 7.56, 2.72], [3.304, 4.174, 1.395], [9.625, 4.031, 1.212], [7.467, 4.663, 9.938], [5.98, 3.972, 1.684], [7.349, 7.953, 1.236], [1.566, 4.806, 9.674], [7.315, 5.037, 5.086], [1.446, 8.484, 6.191], [6.097, 2.169, 0.097], [8.975, 3.891, 6.414], [9.125, 6.414, 10.222]], "O": [[1.012, 3.311, 7.327], [5.669, 9.494, 2.902], [6.375, 7.138, 9.554], [3.969, 9.549, 7.972], [4.227, 7.804, 5.236], [10.068, 8.586, 0.781], [3.287, 6.394, 8.202], [2.195, 6.179, 4.953], [0.603, 10.556, 10.243], [5.148, 6.331, 1.217], [2.865, 6.571, 0.112], [1.832, 1.746, 0.791], [9.463, 9.197, 6.101], [9.397, 9.294, 8.913], [2.129, 2.563, 3.145], [2.487, 2.794, 5.401], [7.412, 0.09, 9.623], [5.163, 3.306, 4.576], [0.907, 6.18, 7.378], [3.547, 3.407, 7.774], [9.409, 6.511, 2.295], [8.468, 0.456, 4.76], [2.738, 1.031, 7.247], [9.23, 1.792, 0.384], [6.821, 1.79, 3.101], [7.358, 2.432, 8.478], [10.617, 4.485, 3.759], [1.033, 5.605, 1.631], [5.15, 1.057, 8.465], [8.052, 10.318, 2.072], [0.864, 1.963, 9.382], [2.886, 0.545, 9.782], [4.65, 8.535, 0.389], [5.055, 5.294, 6.513], [4.96, 4.546, 9.642], [9.825, 3.897, 9.126], [4.884, 0.924, 4.769], [7.912, 8.345, 3.85]], "Si": [[4.746, 5.028, 2.083], [9.565, 0.169, 5.929], [1.73, 6.371, 8.876], [3.298, 7.866, 1.036], [8.979, 7.398, 0.955], [6.166, 1.949, 4.655], [0.699, 3.505, 8.917], [2.888, 2.491, 1.692], [5.813, 2.267, 1.767], [8.668, 5.63, 6.216], [0.938, 6.79, 5.794], [6.107, 3.915, 10.567], [9.101, 4.643, 10.392], [5.584, 4.937, 5.047], [2.164, 5.162, 0.577], [8.302, 2.423, 7.16], [6.468, 1.329, 9.342], [3.534, 6.811, 4.138], [3.682, 0.403, 8.414], [5.943, 7.524, 0.406], [1.845, 8.858, 2.782], [7.684, 6.223, 9.193], [0.747, 8.933, 10.594], [2.451, 2.606, 6.993], [10.312, 5.148, 2.331], [1.266, 9.803, 4.893], [7.207, 9.052, 2.59]], "Zr": [[3.338, 8.074, 6.966], [9.984, 7.908, 7.781], [9.369, 0.548, 9.435], [0.41, 2.572, 4.275]]}}, "structure_relaxed_by_dft": {"cubic_cell_side_angstrom": 10.675, "positions_angstrom": {"Al": [[3.644, 2.32, 4.182], [9.49, 8.193, 4.48], [4.356, 10.49, 3.393], [8.56, 0.879, 3.082], [4.335, 4.882, 8.068]], "B": [[1.62, 1.035, 10.226], [9.616, 2.576, 1.415], [7.77, 3.794, 5.597]], "N": [[4.648, 5.58, 3.731], [9.906, 2.014, 2.727], [7.19, 2.487, 5.833], [8.299, 6.496, 7.63], [4.3, 1.649, 2.354], [1.038, 7.882, 9.253], [9.932, 6.66, 5.505], [1.989, 8.975, 1.059], [9.278, 1.079, 7.344], [2.623, 10.067, 3.812], [0.436, 0.569, 5.291], [0.412, 8.789, 3.718], [3.042, 7.566, 2.715], [3.319, 4.165, 1.385], [9.621, 4.034, 1.223], [7.466, 4.65, 9.927], [5.991, 3.967, 1.68], [7.34, 7.94, 1.245], [1.566, 4.802, 9.677], [7.317, 5.055, 5.092], [1.438, 8.485, 6.184], [6.09, 2.155, 0.094], [8.948, 3.91, 6.443], [9.12, 6.408, 10.233]], "O": [[1.013, 3.316, 7.315], [5.648, 9.489, 2.896], [6.384, 7.133, 9.55], [3.948, 9.533, 7.971], [4.239, 7.814, 5.226], [10.053, 8.592, 0.778], [3.302, 6.392, 8.217], [2.208, 6.191, 4.957], [0.592, 10.567, 10.242], [5.129, 6.331, 1.203], [2.836, 6.572, 0.104], [1.834, 1.74, 0.795], [9.458, 9.209, 6.092], [9.426, 9.301, 8.906], [2.143, 2.562, 3.139], [2.514, 2.796, 5.396], [7.404, 0.056, 9.636], [5.186, 3.315, 4.553], [0.929, 6.192, 7.39], [3.548, 3.404, 7.785], [9.424, 6.52, 2.309], [8.466, 0.492, 4.763], [2.733, 1.028, 7.239], [9.206, 1.812, 0.369], [6.837, 1.801, 3.107], [7.374, 2.403, 8.504], [10.586, 4.463, 3.785], [1.044, 5.57, 1.659], [5.149, 1.045, 8.456], [8.029, 10.316, 2.068], [0.873, 1.973, 9.38], [2.882, 0.537, 9.78], [4.645, 8.534, 0.373], [5.038, 5.289, 6.502], [4.958, 4.547, 9.64], [9.823, 3.9, 9.122], [4.893, 0.926, 4.774], [7.903, 8.359, 3.859]], "Si": [[4.755, 5.024, 2.078], [9.563, 0.181, 5.93], [1.749, 6.379, 8.908], [3.293, 7.866, 1.034], [8.974, 7.395, 0.961], [6.182, 1.945, 4.667], [0.699, 3.508, 8.908], [2.904, 2.485, 1.682], [5.825, 2.263, 1.768], [8.676, 5.643, 6.215], [0.945, 6.792, 5.8], [6.106, 3.905, 10.556], [9.098, 4.636, 10.397], [5.591, 4.953, 5.034], [2.165, 5.146, 0.586], [8.307, 2.427, 7.172], [6.462, 1.302, 9.349], [3.544, 6.819, 4.127], [3.676, 0.394, 8.408], [5.939, 7.521, 0.4], [1.832, 8.867, 2.771], [7.692, 6.217, 9.189], [0.732, 8.941, 10.588], [2.456, 2.609, 6.987], [10.307, 5.138, 2.351], [1.261, 9.803, 4.896], [7.188, 9.047, 2.59]], "Zr": [[3.341, 8.054, 6.955], [10.003, 7.922, 7.768], [9.352, 0.557, 9.44], [0.433, 2.546, 4.256]]}}, "run_times": ["melt and quench on the learned potential PET-MAD-S 1.6 (with VASP's single points, to correct its pressure), 6 runs (96 to 104 atoms): 5,378 to 7,212 s each on 4 vCPUs (AMD EPYC).", "r²SCAN+rVV10 relaxation in VASP, 6 runs (96 to 104 atoms): 234 to 407 s each on 16 vCPUs (AMD EPYC, Intel Xeon).", "r²SCAN response to a field in VASP, 4 runs (96 to 104 atoms): 1,130 to 2,031 s each on 16 vCPUs (AMD EPYC, Intel Xeon).", "r²SCAN+rVV10 force constants in VASP, 4 runs (96 to 104 atoms): 490 to 779 s each on 16 vCPUs (AMD EPYC, Intel Xeon).", "r²SCAN+rVV10 elastic constants in VASP, 6 runs (96 to 104 atoms): 561 to 975 s each on 16 vCPUs (AMD EPYC, Intel Xeon).", "HSE06 levels in VASP, 4 runs (96 to 104 atoms): 82 to 185 s each on 16 vCPUs (AMD EPYC, Intel Xeon).", "r²SCAN optical spectrum in VASP, 4 runs (96 to 104 atoms): 423 to 619 s each on 16 vCPUs (AMD EPYC, Intel Xeon)."]}